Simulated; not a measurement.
{"formula": "Pd2As2O7", "space_group": "C2/m", "property": "band gap", "method": {"name": "HSE06, without phonons or spin–orbit coupling, but for the values that name the coupling", "program": "dft", "known_error": "We have no test on such crystals, and in our tests on nine compounds of Pd, Pt or Ir without moments, none an oxide, fluoride or chloride, HSE06 missed the measured gap by 0.3 eV on average, either way."}, "notes": ["If this gap lies between the filled and the empty d levels of Pd, excitations within that shell can absorb light far below it.", "Coordinates of k are in the reciprocal axes of the conventional cell."], "caution": "The crystal's structure or ground state is in some doubt; see the notes after the results.", "values": {"band_gap_eV": 2.64, "gap_type": "direct", "valence_top_at": "zone-boundary point k = (1, 0, −0.5)", "conduction_bottom_at": "zone-boundary point k = (1, 0, −0.5)", "least_direct_gap_eV": 2.64, "band_gap_with_spin_orbit_eV": 2.63}, "structure": {"cell": {"a": 8.727, "b": 8.612, "c": 4.568, "beta": 114.94}, "sites": [["Pd", "4g", 0, 0.3167, 0], ["As", "4i", 0.1735, 0, 0.4118], ["O", "2c", 0, 0, 0.5], ["O", "4i", 0.3447, 0, 0.7783], ["O", "8j", 0.1795, 0.1599, 0.2104]], "relaxed_in": "r²SCAN", "starting_structure": "a calculated one from the Alexandria database"}, "ground_state": {"method": "r²SCAN", "program": "dft", "energy_above_hull_meV_per_atom": 105, "band_gap_eV": 1.04, "magnetic_order": "none"}, "notes_on_the_results": {"notes": ["The gap with spin–orbit coupling is HSE06's, less the 0.01 eV that the coupling takes from the gap in r²SCAN on this structure.", "The remaining notes are on the crystal's structure and ground state.", "Another structure of this formula, one built by analogy with a form of Pd₂P₂O₇, in space group C2/c, lies 52 meV per atom below the crystal."]}, "run_times": {"this_property": ["HSE06 single point with band energies (11 atoms, 126 k-points, bands at 6 k-points): 23 s on 16 vCPUs (AMD EPYC).", "r²SCAN+SOC single point with band energies (11 atoms, 75 k-points, with a search for the band edges over many further k-points): 12 s on 16 vCPUs (AMD EPYC).", "Together these used 9.3 vCPU-minutes.", "Of these, the runs added for a study of the band edges with spin–orbit coupling (methods run: r²SCAN+SOC) used 3.2 vCPU-minutes.", "A calculation may also rest on runs that weren't added for it."]}}